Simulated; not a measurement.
{"formula": "C16H16ClNO2", "space_group": "P-1", "property": "effective masses", "method": {"name": "r²SCAN+rVV10 without spin–orbit coupling or phonons, as the bare bands' conductivity masses, averaged over each edge's carriers at 300 K", "program": "The DFT code and BoltzTraP2 26.3.1"}, "notes": ["A carrier's mass is the harmonic mean over directions.", "The distance to the next band is the least at one k-point, among the states within 0.1 eV of the edge.", "A density-of-states mass gives the effective density of states at 300 K, and can lie under the conductivity mass where a band isn't parabolic.", "Values are capped at 50 mₑ. A heavier mass is only rough, and the interpolation's noise can make it far too light.", "Coordinates of k are in the reciprocal axes of the conventional cell.", "The remaining notes are on the crystal's structure and ground state.", "In a crystal of molecules, the gap in r²SCAN+rVV10 was typically 35 to 45% narrower than by G₀W₀ in our tests."], "structure": {"cell": {"a": 5.693, "b": 7.515, "c": 15.758, "alpha": 81.88, "beta": 89.79, "gamma": 85.74}, "sites": [["C", "2i", 0.0152, 0.4332, 0.1993], ["C", "2i", 0.0775, 0.4381, 0.3504], ["C", "2i", 0.1304, 0.6469, 0.6317], ["C", "2i", 0.1483, 0.4794, 0.2662], ["C", "2i", 0.1889, 0.9686, 0.1803], ["C", "2i", 0.196, 0.6529, 0.7819], ["C", "2i", 0.2434, 0.9841, 0.2642], ["C", "2i", 0.27, 0.8628, 0.0391], ["C", "2i", 0.267, 0.6913, 0.6966], ["C", "2i", 0.2908, 0.1475, 0.5769], ["C", "2i", 0.3374, 0.7012, 0.8502], ["C", "2i", 0.3464, 0.8805, 0.1287], ["C", "2i", 0.3793, 0.1768, 0.7504], ["C", "2i", 0.4093, 0.7186, 0.9968], ["C", "2i", 0.4373, 0.1896, 0.8354], ["C", "2i", 0.4592, 0.9093, 0.2999], ["H", "2i", 0.0332, 0.5778, 0.9183], ["H", "2i", 0.0189, 0.0245, 0.1539], ["H", "2i", 0.0862, 0.829, 0.0417], ["H", "2i", 0.1211, 0.0537, 0.3034], ["H", "2i", 0.1822, 0.4718, 0.4024], ["H", "2i", 0.139, 0.0882, 0.6093], ["H", "2i", 0.21, 0.2349, 0.7249], ["H", "2i", 0.2716, 0.9922, -0.0029], ["H", "2i", 0.3076, 0.5476, 0.251], ["H", "2i", 0.2741, 0.2936, 0.5766], ["H", "2i", 0.2987, 0.1167, 0.5115], ["H", "2i", 0.3093, 0.2592, 0.8728], ["H", "2i", 0.4282, 0.7571, 0.6818], ["H", "2i", 0.4193, 0.2386, 0.0269], ["H", "2i", 0.439, 0.5989, 0.0444], ["H", "2i", 0.5022, 0.7637, 0.8329], ["O", "2i", 0.0891, 0.4703, 0.1187], ["O", "2i", 0.4943, 0.9299, 0.383], ["N", "2i", 0.2694, 0.6705, 0.9283], ["Cl", "2i", 0.221, 0.6996, 0.5261]], "relaxed_in": "r²SCAN+rVV10", "starting_structure": "a measured one from the Crystallography Open Database"}, "values": {"electron_mass_mₑ": 14, "electron_masses_by_direction_mₑ": {"along a": 4.9, "at 13° from c": "over 50", "at 13° from the normal to the ac plane": "over 50"}, "electron_density_of_states_mass_mₑ": 9.5, "effective_density_of_conduction_states_at_300_K_per_cm3": 7.4e+20, "conduction_bottom_at": "zone-boundary point k = (0, 0.5, 0)", "distance_to_the_next_conduction_band_eV": 0.03, "hole_mass_mₑ": 7.3, "hole_masses_by_direction_mₑ": {"at 20° from the normal to the bc plane": 4.8, "at 5° from [101]": 6.8, "at 5° from b": 18}, "hole_density_of_states_mass_mₑ": 4.7, "effective_density_of_valence_states_at_300_K_per_cm3": 2.5e+20, "valence_top_at": "zone-boundary point k = (0, 0.5, 0)", "distance_to_the_next_valence_band_eV": 0.06}, "ground_state": {"method": "r²SCAN+rVV10", "program": "dft", "energy_above_hull_meV_per_atom": 226, "magnetic_order": "none"}, "notes_on_the_results": {"notes": ["Electrons, whose edge lies at the zone-boundary point k = (0, 0.5, 0): 4.93 mₑ along a, 100 at 13° from c and 170 at 13° from the normal to the ac plane, with a harmonic mean of 13.7. Their density-of-states mass, with all bands and valleys, is 9.51 mₑ. At the edge's own wavevector, the next band lies 0.05 eV higher. Among the states within 0.1 eV of the edge, that vertical distance falls to about 0.03 eV."], "on_the_method": {"known_error": "We have no test on crystals of molecules or on bands as narrow as its electrons' and holes', whose masses depend strongly on the functional, and whose real carriers often hop as small polarons."}}, "run_times": {"this_property": ["r²SCAN+rVV10 single point with band energies, 4 runs (72 atoms, 18 k-points): from 21 s (bands at 50 k-points) to 76 s (bands at 320 k-points) on 16 vCPUs, summing to 3.2 min.", "BoltzTraP2, band interpolation and Boltzmann transport (72 atoms, 6 bands, 176 irreducible k-points): 2 s on 4 vCPUs (Intel Xeon).", "Together these used 52 vCPU-minutes."]}}